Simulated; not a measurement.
{"formula": "Y3PdAg", "space_group": "P-1", "property": "orbital make-up of the electronic states", "method": {"name": "r²SCAN, with Löwdin's projections of the states", "program": "our DFT code", "known_error": "In our tests on 61 crystals, our DFT code and VASP agreed within 0.05 eV on a centre and 1 point on a share nine times in ten, but another choice of orbitals often changes a share by 10 to 60% of itself, and typically moves a centre by 0.1 eV, or by 0.3 for an early metal's d and 0.7 for a metal's p."}, "notes": ["Our DFT code projects the states on free atoms' orbitals, made orthogonal by Löwdin's method, and our own script averages over energy, so counts and shares are approximate.", "A shell's centre is the mean energy of the middle 80% of its filled states, over all its element's atoms, and its marks are the means around their 10% and 90% points. Its count includes its share of the bonds, so a formally empty shell has one too.", "Energies are from the Fermi level, and states are counted down to −12 eV, or −17 for Y 4d. A shell may have gaps between its marks, so its centre is a mean and needn't be a level. Weight in a distant band can pull a mark far out, and the centre too.", "Densities of states are of both spins, and are converged to about 5%, except beside narrow peaks and in dips. Those at the Fermi level are averaged over about 0.1 eV, so beside a steep edge they take in its tail.", "The rest of the states lies in shells that aren't named, such as most elements' outer s, or in no orbital, as between the atoms. Most metals' empty p shells aren't projected on, so their neighbours' counts and shares take in part of that weight.", "The d shell of Y is wide enough to take in part of the neighbours' states, so its weight in the filled states and at the Fermi level can be too high."], "structure": {"cell": {"a": 5.483, "b": 6.436, "c": 8.233, "alpha": 97.9, "beta": 100.7, "gamma": 113.45}, "sites": [["Y", "2i", 0.0506, 0.1825, 0.324], ["Y", "2i", 0.2997, 0.4648, 0.7408], ["Y", "2i", 0.3082, 0.8141, 0.1189], ["Pd", "2i", 0.2268, 0.2109, 0.0008], ["Ag", "2i", 0.3587, 0.7564, 0.4759]], "relaxed_in": "r²SCAN", "starting_structure": "a calculated one from the Alexandria database"}, "values": {"filled_shells": {"Y 4d": {"electrons_per_atom": 2.0, "centre_eV": -1.61, "lower_mark_eV": -4.3, "upper_mark_eV": -0.2}, "Pd 4d": {"electrons_per_atom": 9.2, "centre_eV": -3.7, "lower_mark_eV": -4.3, "upper_mark_eV": -2.9}, "Ag 4d": {"electrons_per_atom": 9.7, "centre_eV": -5.07, "lower_mark_eV": -5.5, "upper_mark_eV": -4.5}}, "states_at_the_fermi_level_per_eV_per_atom": 0.86, "mean_states_per_eV_per_atom_in_ranges_from_the_fermi_level": {"−1.5 to 0 eV": 0.66, "−0.3 to 0 eV": 0.89, "0 to 0.3 eV": 0.9, "0 to 1.5 eV": 1.07}, "shares_at_the_fermi_level_percent": {"Y 4d": 75, "Pd 4d": 3, "Ag 4d": 2, "the rest": 20}, "states_at_the_fermi_level_per_eV_per_atom_of_its_element": {"Y 4d": 1.08, "Pd 4d": 0.15, "Ag 4d": 0.067}}, "ground_state": {"method": "r²SCAN", "program": "our DFT code", "energy_above_hull_meV_per_atom": 91, "magnetic_order": "none"}, "notes_on_the_results": {"notes": ["Within 1.5 eV of the Fermi level the density of states, per eV and atom and averaged over about 0.1 eV, is highest (1.32) at +0.80 eV. Within 1.5 eV of the Fermi level it is lowest (0.40) at −1.35 eV."]}, "run_times": {"this_property": ["Our DFT code, r²SCAN single point with density of states (10 atoms, 240 k-points, 1,512-point k-mesh for the density of states): 84 s on 16 vCPUs (AMD EPYC)."]}}